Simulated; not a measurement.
{"formula": "LaYPS", "space_group": "R3m", "property": "orbital make-up of the electronic states", "method": {"name": "r²SCAN, with Löwdin's projections of the states", "program": "our DFT code", "known_error": "In our tests on 61 crystals, our DFT code and VASP agreed within 0.05 eV on a centre and 1 point on a share nine times in ten, but another choice of orbitals often changes a share by 10 to 60% of itself, and typically moves a centre by 0.1 eV, or by 0.3 for an early metal's d and 0.7 for a metal's p."}, "notes": ["Our DFT code projects the states on free atoms' orbitals, made orthogonal by Löwdin's method, and our own script averages over energy, so counts and shares are approximate.", "A shell's centre is the mean energy of the middle 80% of its filled states, over all its element's atoms, and its marks are the means around their 10% and 90% points. Its count includes its share of the bonds, so a formally empty shell has one too.", "Energies are from the Fermi level, and states are counted down to −12 eV, or −17 for La 5d, Y 4d, P 3p and S 3p. A shell may have gaps between its marks, so its centre is a mean and needn't be a level. Weight in a distant band can pull a mark far out, and the centre too.", "Densities of states are of both spins, and are converged to about 5%, except beside narrow peaks and in dips. Those at the Fermi level are averaged over about 0.1 eV, so beside a steep edge they take in its tail.", "The rest of the states lies in shells that aren't named, such as most elements' outer s, or in no orbital, as between the atoms. Most metals' empty p shells aren't projected on, so their neighbours' counts and shares take in part of that weight.", "The d shells of La and Y are wide enough to take in part of the neighbours' states, so their weight in the filled states and at the Fermi level can be too high.", "The f shell of La is empty in the free atom, so its count is mixed in from other states, and its weight in the filled states and at the Fermi level depends much on the projection."], "values": {"filled_shells": {"La 5d": {"electrons_per_atom": 2.1, "centre_eV": null, "lower_mark_eV": null, "upper_mark_eV": -0.4}, "La 4f": {"electrons_per_atom": 0.2, "centre_eV": -2.56, "lower_mark_eV": -5.4, "upper_mark_eV": -0.2}, "Y 4d": {"electrons_per_atom": 1.9, "centre_eV": null, "lower_mark_eV": null, "upper_mark_eV": -0.5}, "P 3p": {"electrons_per_atom": 3.9, "centre_eV": -2.93, "lower_mark_eV": -4.0, "upper_mark_eV": -2.4}, "S 3p": {"electrons_per_atom": 4.7, "centre_eV": -4.74, "lower_mark_eV": -5.4, "upper_mark_eV": -3.5}}, "states_at_the_fermi_level_per_eV_per_atom": 0.34, "mean_states_per_eV_per_atom_in_ranges_from_the_fermi_level": {"−1.5 to 0 eV": 0.17, "−0.3 to 0 eV": 0.31, "0 to 0.3 eV": 0.36, "0 to 1.5 eV": 0.6}, "shares_at_the_fermi_level_percent": {"La 5d": 42, "Y 4d": 35, "La 4f": 8, "P 3p": 5, "S 3p": 5, "the rest": 5}, "states_at_the_fermi_level_per_eV_per_atom_of_its_element": {"La 5d": 0.58, "La 4f": 0.11, "Y 4d": 0.48, "P 3p": 0.07, "S 3p": 0.063}}, "structure": {"cell": {"a": 4.087, "c": 20.172}, "sites": [["La", "3a", 0, 0, 0], ["Y", "3a", 0, 0, 0.4951], ["P", "3a", 0, 0, 0.7529], ["S", "3a", 0, 0, 0.2418]], "relaxed_in": "r²SCAN", "starting_structure": "a calculated one from the Alexandria database"}, "ground_state": {"method": "r²SCAN", "program": "our DFT code", "energy_above_hull_meV_per_atom": 24, "magnetic_order": "none"}, "notes_on_the_results": {"notes": ["Part of La 5d lies far down, among the s bands, which pull its lower mark down to −9.4 eV, and can pull its centre too, which comes out at −3.52 eV, so neither is given as a value.", "Part of Y 4d lies far down, among the s bands, which pull its lower mark down to −9.7 eV, and can pull its centre too, which comes out at −3.66 eV, so neither is given as a value.", "Within 1.5 eV of the Fermi level the density of states, per eV and atom and averaged over about 0.1 eV, is highest (1.07) at the upper end of that range. Unaveraged, it is under 0.002, as in a gap or a very light band, from about −1.92 to −1.47 eV."]}, "run_times": {"this_property": ["Our DFT code, r²SCAN single point with density of states (4 atoms, 10×10×10 k-mesh, 19×19×19 k-mesh for the density of states): 21 s on 16 vCPUs (AMD EPYC)."]}}